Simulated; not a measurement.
{"material": "In₀.₃₁₂₅Al₀.₆₈₇₅N/GaN on GaN(0001)", "family": "junctions of wurtzite nitrides and oxides", "design": {"substrate": "GaN", "face": "0001", "first": "In0.3125Al0.6875N", "second": "GaN"}, "junction": "In₀.₃₁₂₅Al₀.₆₈₇₅N/GaN on GaN(0001)", "substrate": "GaN", "face": "0001", "method": "VASP 6.6.1, with our DFT code for larger cells. Each layer is strained to the substrate's lattice and relaxed in r²SCAN+rVV10. Its band edges are HSE06's, plus the shift that spin–orbit coupling gives the valence edge in r²SCAN. A superlattice of the two, relaxed in r²SCAN, lines them up. An alloy's conduction edge is the centre of its lowest unfolded valley. For the first layer, our DFT code then relaxed the small cell and several random ones of 256 atoms in r²SCAN+rVV10, under the same strain, and calculated their levels in HSE06. The random cells' mean edges take the place of the small cell's. They are lined up with that cell by the mean potential at their atoms. The two programs' energies are matched at the small cell's highest filled and lowest empty levels, and our DFT code's unfolded weights are scaled to match VASP's in the small cell. The superlattice, the spin–orbit shift and the structures that are shown are the small cell's.", "check_against_measurements": {"summary": "Against ten measured wurtzite junctions, all with GaN or ZnO as one side, changes in the barrier for holes were worse than predicting none. That comes from ScAlN on GaN, which missed a second-hand value (Jin et al., 2020, as quoted by Lonergan et al., 2026) by 0.79 eV. Our DFT code gives the same barrier within 0.01, and the cause is unchecked. Scandium was left out of these rules after that was seen. The other nine missed by 0.07 on average, where their measured barriers average only 0.11 and none is over 0.25, so they miss the bar too. Of four barriers for electrons, two came out at about half the measured value, and one at over twice it. Larger barriers are unchecked, and the gaps weren't scored.", "properties": {"barrier for electrons": {"bar": "missed, with only four measured junctions against the six needed, which were 0.18 eV off on barriers that average 0.33", "least_change_taken_as_resolved": "0.35 eV"}, "barrier for holes": {"bar": "missed, with an error in a change of 0.25 eV, or 0.09 without one junction with scandium, where predicting no change has 0.17 and the bar is half of that", "least_change_taken_as_resolved": "0.35 eV"}}, "failed": {"barrier for holes, counting one junction with scandium, which was then left out of the family": "an error in a change of 0.25 eV, against a bar of 0.09 and 0.17 for predicting no change"}}, "limits": "The atoms are at rest and the interfaces abrupt. Each layer is taken as coherent and uniform, whether or not it could be grown so. This method's gaps are mostly too small, by up to about 0.3 eV in cubic III–V compounds, 0.5 in cubic II–VI ones and 0.9 in ZnO, so it can close a narrow gap that is really open. On this polar face the layers' polarisation gives them fields. The barriers are the steps at the interfaces, without those. In the first layer, the small cell lines indium up in a chain, which tends to lift and split its top valence levels. That is why the edges are from larger cells. The splitting and the structures that are shown, the superlattice's too, have the chain, and aren't the random alloy's. The random cells' standard errors are only from the scatter between them, and their edges aren't known to have converged with their size. In the first layer, the highest level of some random cells is a tail state with little of Γ's weight, and their band itself lies lower. The line-up is the mean over two cuts of the alloy's cell, of which the first is shown. The check against measurements was made without the larger cells, so it doesn't test that step.", "definition": "A barrier is the step in energy that a carrier meets in passing from the first layer into the second, as the mean of the superlattice's two interfaces. For electrons it is the second layer's conduction edge less the first's, and for holes the first layer's valence edge less the second's.", "barriers_eV": {"HSE06": {"electrons": 0.2, "holes": -0.177}, "HSE06 with spin–orbit coupling": {"electrons": 0.2, "holes": -0.181}}, "alignment_as_calculated": "of type II, with electrons in the first layer and holes in the second, whose edges lie 3.02 eV apart, though its smaller barrier is near enough to zero for the method's error to change the type", "fields_along_0001_in_the_superlattices_layers_MV_per_cm": [-0.3, 0.9], "first_layer": {"material": "In0.3125Al0.6875N", "cell": "one special quasirandom structure of 32 atoms, and 12 random cells of 256 for its edges", "unstrained_a_by_Vegards_law_A": 3.24, "mean_strain_in_plane_percent": -1.79, "strain_along_growth_axis_percent": 1.56, "mean_tensile_stress_in_plane_GPa": -6.6, "mean_bond_lengths_A": {"Al–N": 1.904, "In–N": 2.098}, "band_gap_eV": {"HSE06": 3.202, "HSE06 with spin–orbit coupling": 3.204}, "standard_errors_of_the_random_cells_mean_eV": {"valence_edge": 0.03, "conduction_edge": 0.014, "gap": 0.041}, "small_cells_HSE06_valleys_above_its_own_conduction_edge_eV": {"Γ": [0.0], "U": [1.99, 1.97, 1.98], "K": [2.48], "M": [2.93, 2.83, 2.87]}, "small_cells_r2SCAN_splitting_of_top_two_valence_bands_by_strain_and_its_low_symmetry_eV": 0.048, "small_cells_own_highest_level_above_the_valence_edge_eV": 0.285, "structure_before_relaxing": {"cell_A": [[6.364, 0.0, 0.0], [-3.182, 5.511, 0.0], [0.0, 0.0, 10.517]], "symbols": ["In", "N", "Al", "N", "In", "N", "Al", "N", "In", "N", "Al", "N", "Al", "N", "Al", "N", "Al", "N", "In", "N", "Al", "N", "Al", "N", "In", "N", "Al", "N", "Al", "N", "Al", "N"], "positions_A": [[0.0, 1.837, 1.315], [0.0, 1.837, 3.287], [1.591, 0.919, 3.944], [1.591, 0.919, 0.657], [0.0, 1.837, 6.573], [0.0, 1.837, 8.545], [1.591, 0.919, 9.203], [1.591, 0.919, 5.916], [-1.591, 4.593, 1.315], [-1.591, 4.593, 3.287], [0.0, 3.674, 3.944], [0.0, 3.674, 0.657], [-1.591, 4.593, 6.573], [-1.591, 4.593, 8.545], [0.0, 3.674, 9.203], [0.0, 3.674, 5.916], [3.182, 1.837, 1.315], [3.182, 1.837, 3.287], [4.773, 0.919, 3.944], [4.773, 0.919, 0.657], [3.182, 1.837, 6.573], [3.182, 1.837, 8.545], [4.773, 0.919, 9.203], [4.773, 0.919, 5.916], [1.591, 4.593, 1.315], [1.591, 4.593, 3.287], [3.182, 3.674, 3.944], [3.182, 3.674, 0.657], [1.591, 4.593, 6.573], [1.591, 4.593, 8.545], [3.182, 3.674, 9.203], [3.182, 3.674, 5.916]]}, "structure_after_relaxing": {"cell_A": [[6.364, 0.0, 0.0], [-3.182, 5.511, 0.0], [0.0, 0.0, 10.566]], "symbols": ["In", "N", "Al", "N", "In", "N", "Al", "N", "In", "N", "Al", "N", "Al", "N", "Al", "N", "Al", "N", "In", "N", "Al", "N", "Al", "N", "In", "N", "Al", "N", "Al", "N", "Al", "N"], "positions_A": [[0.009, 1.85, 1.301], [0.125, 1.922, 3.47], [1.629, 0.939, 4.003], [1.72, 0.966, 0.509], [0.05, 1.833, 6.659], [-0.001, 1.821, 8.774], [1.614, 0.907, 9.206], [1.754, 0.856, 5.891], [-1.614, 4.586, 1.371], [-1.599, 4.587, 3.526], [0.012, 3.693, 4.078], [-0.025, 3.708, 0.419], [-1.575, 4.604, 6.581], [-1.602, 4.602, 8.51], [-0.013, 3.692, 9.158], [0.016, 3.816, 5.956], [3.161, 1.853, 1.224], [3.048, 1.931, 3.179], [4.719, 0.939, 4.03], [4.633, 0.986, 0.528], [3.177, 1.831, 6.654], [3.162, 1.834, 8.541], [4.733, 0.914, 9.197], [4.655, 0.846, 6.135], [1.605, 4.571, 1.31], [1.595, 4.445, 3.44], [3.168, 3.646, 4.045], [3.195, 3.531, 0.451], [1.594, 4.579, 6.652], [1.594, 4.582, 8.562], [3.185, 3.658, 9.139], [3.186, 3.655, 5.988]]}}, "second_layer": {"material": "GaN", "cell": "four atoms", "unstrained_a_by_Vegards_law_A": 3.182, "mean_strain_in_plane_percent": 0.0, "strain_along_growth_axis_percent": -0.0, "mean_tensile_stress_in_plane_GPa": 0.0, "mean_bond_lengths_A": {"Ga–N": 1.947}, "band_gap_eV": {"HSE06": 3.224, "HSE06 with spin–orbit coupling": 3.223}, "HSE06_valleys_above_conduction_edge_eV": {"Γ": [-0.0], "U": [2.18, 2.18, 2.18], "K": [3.11], "M": [3.15, 3.15, 3.15]}, "r2SCAN_splitting_of_top_two_valence_bands_eV": 0.004, "structure_before_relaxing": {"cell_A": [[3.182, 0.0, 0.0], [-1.591, 2.756, 0.0], [0.0, 0.0, 5.181]], "symbols": ["Ga", "N", "Ga", "N"], "positions_A": [[0.0, 1.837, 1.295], [0.0, 1.837, 3.238], [1.591, 0.919, 3.886], [1.591, 0.919, 0.648]]}, "structure_after_relaxing": {"cell_A": [[3.182, 0.0, 0.0], [-1.591, 2.756, 0.0], [0.0, 0.0, 5.181]], "symbols": ["Ga", "N", "Ga", "N"], "positions_A": [[0.0, 1.837, 1.291], [0.0, 1.837, 3.243], [1.591, 0.919, 3.881], [1.591, 0.919, 0.652]]}}, "superlattice_before_relaxing": {"cell_A": [[6.364, 0.0, 0.0], [-3.182, 5.511, 0.0], [0.0, 0.0, 31.391]], "symbols": ["In", "N", "Al", "N", "In", "N", "Al", "N", "In", "N", "Al", "N", "Al", "N", "Al", "N", "Al", "N", "In", "N", "Al", "N", "Al", "N", "In", "N", "Al", "N", "Al", "N", "Al", "N", "In", "N", "Al", "N", "In", "N", "Al", "N", "Al", "N", "In", "N", "In", "N", "Al", "N", "Ga", "N", "Ga", "N", "Ga", "N", "Ga", "N", "Ga", "N", "Ga", "N", "Ga", "N", "Ga", "N", "Ga", "N", "Ga", "N", "Ga", "N", "Ga", "N", "Ga", "N", "Ga", "N", "Ga", "N", "Ga", "N", "Ga", "N", "Ga", "N", "Ga", "N", "Ga", "N", "Ga", "N", "Ga", "N", "Ga", "N", "Ga", "N"], "positions_A": [[0.009, 1.85, 1.301], [0.125, 1.922, 3.47], [1.629, 0.939, 4.003], [1.72, 0.966, 0.509], [0.05, 1.833, 6.659], [-0.001, 1.821, 8.774], [1.614, 0.907, 9.206], [1.754, 0.856, 5.891], [-1.614, 4.586, 1.371], [-1.599, 4.587, 3.526], [0.012, 3.693, 4.078], [-0.025, 3.708, 0.419], [-1.575, 4.604, 6.581], [-1.602, 4.602, 8.51], [-0.013, 3.692, 9.158], [0.016, 3.816, 5.956], [3.161, 1.853, 1.224], [3.048, 1.931, 3.179], [4.719, 0.939, 4.03], [4.633, 0.986, 0.528], [3.177, 1.831, 6.654], [3.162, 1.834, 8.541], [4.733, 0.914, 9.197], [4.655, 0.846, 6.135], [1.605, 4.571, 1.31], [1.595, 4.445, 3.44], [3.168, 3.646, 4.045], [3.195, 3.531, 0.451], [1.594, 4.579, 6.652], [1.594, 4.582, 8.562], [3.185, 3.658, 9.139], [3.186, 3.655, 5.988], [0.009, 1.85, 11.867], [0.125, 1.922, 14.036], [1.629, 0.939, 14.569], [1.72, 0.966, 11.075], [-1.614, 4.586, 11.937], [-1.599, 4.587, 14.092], [0.012, 3.693, 14.644], [-0.025, 3.708, 10.985], [3.161, 1.853, 11.79], [3.048, 1.931, 13.745], [4.719, 0.939, 14.596], [4.633, 0.986, 11.094], [1.605, 4.571, 11.876], [1.595, 4.445, 14.006], [3.168, 3.646, 14.611], [3.195, 3.531, 11.017], [0.0, 1.837, 17.139], [-0.0, 1.837, 19.091], [1.591, 0.919, 19.73], [1.591, 0.919, 16.501], [0.0, 1.837, 22.32], [-0.0, 1.837, 24.272], [1.591, 0.919, 24.911], [1.591, 0.919, 21.682], [0.0, 1.837, 27.501], [-0.0, 1.837, 29.453], [1.591, 0.919, 30.091], [1.591, 0.919, 26.863], [-1.591, 4.593, 17.139], [-1.591, 4.593, 19.091], [-0.0, 3.674, 19.73], [0.0, 3.674, 16.501], [-1.591, 4.593, 22.32], [-1.591, 4.593, 24.272], [-0.0, 3.674, 24.911], [0.0, 3.674, 21.682], [-1.591, 4.593, 27.501], [-1.591, 4.593, 29.453], [-0.0, 3.674, 30.091], [0.0, 3.674, 26.863], [3.182, 1.837, 17.139], [3.182, 1.837, 19.091], [4.773, 0.919, 19.73], [4.773, 0.919, 16.501], [3.182, 1.837, 22.32], [3.182, 1.837, 24.272], [4.773, 0.919, 24.911], [4.773, 0.919, 21.682], [3.182, 1.837, 27.501], [3.182, 1.837, 29.453], [4.773, 0.919, 30.091], [4.773, 0.919, 26.863], [1.591, 4.593, 17.139], [1.591, 4.593, 19.091], [3.182, 3.674, 19.73], [3.182, 3.674, 16.501], [1.591, 4.593, 22.32], [1.591, 4.593, 24.272], [3.182, 3.674, 24.911], [3.182, 3.674, 21.682], [1.591, 4.593, 27.501], [1.591, 4.593, 29.453], [3.182, 3.674, 30.091], [3.182, 3.674, 26.863]]}, "superlattice_after_relaxing": {"cell_A": [[6.364, 0.0, 0.0], [-3.182, 5.511, 0.0], [0.0, 0.0, 31.391]], "symbols": ["In", "N", "Al", "N", "In", "N", "Al", "N", "In", "N", "Al", "N", "Al", "N", "Al", "N", "Al", "N", "In", "N", "Al", "N", "Al", "N", "In", "N", "Al", "N", "Al", "N", "Al", "N", "In", "N", "Al", "N", "In", "N", "Al", "N", "Al", "N", "In", "N", "In", "N", "Al", "N", "Ga", "N", "Ga", "N", "Ga", "N", "Ga", "N", "Ga", "N", "Ga", "N", "Ga", "N", "Ga", "N", "Ga", "N", "Ga", "N", "Ga", "N", "Ga", "N", "Ga", "N", "Ga", "N", "Ga", "N", "Ga", "N", "Ga", "N", "Ga", "N", "Ga", "N", "Ga", "N", "Ga", "N", "Ga", "N", "Ga", "N", "Ga", "N"], "positions_A": [[0.017, 1.845, 1.402], [0.121, 1.915, 3.551], [1.628, 0.929, 4.055], [1.713, 0.978, 0.581], [0.049, 1.831, 6.676], [-0.005, 1.82, 8.785], [1.613, 0.907, 9.207], [1.754, 0.851, 5.932], [-1.602, 4.588, 1.414], [-1.6, 4.582, 3.571], [0.007, 3.692, 4.127], [-0.018, 3.676, 0.487], [-1.579, 4.601, 6.609], [-1.608, 4.601, 8.524], [-0.017, 3.693, 9.157], [0.013, 3.817, 5.996], [3.159, 1.851, 1.296], [3.04, 1.923, 3.237], [4.709, 0.93, 4.074], [4.645, 0.998, 0.623], [3.176, 1.831, 6.679], [3.158, 1.837, 8.555], [4.727, 0.913, 9.197], [4.652, 0.843, 6.172], [1.595, 4.573, 1.365], [1.589, 4.438, 3.492], [3.164, 3.642, 4.085], [3.191, 3.529, 0.562], [1.593, 4.577, 6.677], [1.593, 4.581, 8.577], [3.181, 3.658, 9.15], [3.184, 3.652, 6.018], [0.003, 1.848, 11.82], [0.119, 1.925, 13.963], [1.605, 0.958, 14.539], [1.722, 0.966, 11.064], [-1.613, 4.593, 11.926], [-1.594, 4.6, 14.075], [0.008, 3.673, 14.604], [-0.03, 3.716, 10.975], [3.156, 1.853, 11.781], [3.043, 1.93, 13.728], [4.73, 0.956, 14.567], [4.622, 0.984, 11.083], [1.597, 4.574, 11.864], [1.584, 4.456, 13.99], [3.165, 3.653, 14.553], [3.192, 3.534, 11.023], [0.033, 1.847, 17.163], [0.019, 1.842, 19.103], [1.595, 0.913, 19.74], [1.614, 0.935, 16.443], [0.002, 1.838, 22.303], [0.001, 1.839, 24.246], [1.591, 0.92, 24.879], [1.595, 0.915, 21.679], [-0.002, 1.829, 27.464], [-0.005, 1.822, 29.412], [1.603, 0.923, 30.04], [1.588, 0.92, 26.819], [-1.589, 4.599, 17.105], [-1.588, 4.597, 19.064], [0.001, 3.678, 19.727], [0.008, 3.674, 16.485], [-1.585, 4.592, 22.315], [-1.587, 4.592, 24.255], [0.003, 3.673, 24.89], [0.001, 3.677, 21.67], [-1.597, 4.597, 27.454], [-1.604, 4.601, 29.396], [-0.008, 3.675, 29.991], [0.001, 3.673, 26.838], [3.171, 1.849, 17.188], [3.177, 1.844, 19.118], [4.782, 0.918, 19.714], [4.777, 0.922, 16.671], [3.188, 1.836, 22.303], [3.184, 1.837, 24.246], [4.776, 0.918, 24.878], [4.778, 0.918, 21.663], [3.182, 1.835, 27.445], [3.181, 1.833, 29.377], [4.754, 0.931, 30.06], [4.774, 0.918, 26.819], [1.603, 4.568, 17.162], [1.6, 4.581, 19.102], [3.193, 3.68, 19.739], [3.187, 3.655, 16.451], [1.593, 4.595, 22.303], [1.591, 4.592, 24.246], [3.182, 3.675, 24.88], [3.189, 3.677, 21.678], [1.596, 4.599, 27.465], [1.599, 4.604, 29.414], [3.184, 3.658, 30.03], [3.179, 3.675, 26.821]]}, "run_times": ["r²SCAN+rVV10 relaxation of the 32-atom cell in our DFT code (32 atoms): 37 s on 16 vCPUs (Intel Xeon).", "HSE06 levels of the 32-atom cell in our DFT code (32 atoms): 17 s on 16 vCPUs (AMD EPYC).", "r²SCAN+rVV10 relaxation of a random cell of 256 atoms in our DFT code, 12 runs (256 atoms): 102 to 631 s each on 32 vCPUs (AMD EPYC, Intel Xeon).", "HSE06 levels of a random cell of 256 atoms in our DFT code, 6 runs (256 atoms): 110 to 306 s each on 32 vCPUs (AMD EPYC, Intel Xeon).", "HSE06 levels of a random cell of 256 atoms in our DFT code, 6 runs (256 atoms): 15 to 17 s each on one H100."]}